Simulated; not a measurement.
{"formula": "ZnFe5O8", "space_group": "I-4m2", "property": "band gap and magnetic moments under pressure", "method": {"name": "r²SCAN+U (U = 2.5 eV on Fe), from cells of slightly less and more volume with the shape and atoms relaxed, at 0 K", "program": "dft", "known_error": "In our tests of r²SCAN on nine mostly stiff crystals without moments, the gap's dE/d ln V was on average 1.0 eV from the measured one and its dE/dP 7 meV per GPa, though a soft crystal's error per GPa can be many times that, and those tests say nothing of a magnet's slopes."}, "notes": ["The remaining notes are on the crystal's structure and ground state.", "In our tests on oxides, the gap in r²SCAN with a U missed measured ones by 0.5 eV on average, and was about as often too wide as too narrow.", "r²SCAN+U can choose the wrong magnetic order, or give one to a crystal that really has none.", "With a U, an order of the d orbitals can distort a crystal far more than it really does."], "values": {"gap_slope_with_pressure_meV_per_GPa": -20.5, "gap_slope_with_log_volume_eV": 3.71, "least_direct_gap_slope_with_log_volume_eV": 2.33, "log_moment_slope_with_log_volume": 0.08, "hydrostatic_bulk_modulus_GPa": 181}, "structure": {"cell": {"a": 5.963, "c": 8.555}, "sites": [["Zn", "2a", 0, 0, 0], ["Fe", "2c", 0, 0.5, 0.25], ["Fe", "8i", 0.2493, 0, 0.3749], ["O", "8i", 0.2311, 0, 0.612], ["O", "8i", 0.268, 0, 0.1363]], "relaxed_in": "r²SCAN+U (U = 2.5 eV on Fe)", "starting_structure": "a calculated one from the Materials Project"}, "ground_state": {"method": "r²SCAN+U", "program": "dft", "energy_above_hull_meV_per_atom": 8, "band_gap_eV": 0.19, "magnetic_order": "ferrimagnetic"}, "notes_on_the_results": {"notes": ["With 1% less and more volume (steps of 0.01 in ln V), and the shape and atoms relaxed, in the same magnetic order, the pressure changes by +1.85 and −1.77 GPa, which is a bulk modulus of 181 GPa. Each 1% of volume changes a by 0.36% and c by 0.29%.", "The r²SCAN+U gap changes by −37 meV when squeezed and by +37 meV when stretched, so dE/d ln V is 3.71 eV and dE/dP is −20.5 meV per GPa.", "The least direct gap changes by −24 meV when squeezed and by +23 meV when stretched, so its dE/d ln V is 2.33 eV and its dE/dP is −12.8 meV per GPa.", "The integral of the spin density's size, which is 1.67 μB per atom, changes by −0.09% when squeezed and by +0.08% when stretched, so d ln m/d ln V is 0.08. The net moment doesn't change.", "The remaining notes are on the crystal's structure and ground state.", "The crystal's structure is within 0.1 Å of space group F-43m.", "The crystal's relaxation began in space group F-43m with 14 atoms in the primitive cell, and didn't keep that symmetry."]}, "run_times": {"this_property": ["r²SCAN+U relaxation in a fixed cell, 5 runs (14 atoms, 245 k-points, spin-polarised): from 16 s (1 step) to 25 s (4 steps) on 16 vCPUs (AMD EPYC), summing to 1.7 min.", "r²SCAN+U single point with band energies, 3 runs (14 atoms, 245 k-points, bands at 95 k-points, spin-polarised): 22 to 23 s each on 16 vCPUs (AMD EPYC), summing to 68 s.", "Together these used 46 vCPU-minutes."]}}